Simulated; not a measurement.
{"formula": "RbYMnSe3", "space_group": "Cmcm", "property": "electric field gradients and quadrupole couplings", "method": {"name": "r²SCAN+rVV10", "program": "dft", "known_error": "In our tests on 74 crystals, none a known magnet or with a U, 83 quadrupole couplings lay typically 10% from the measured ones, but small ones can be far off, and in four salts with nearly degenerate d orbitals Fe's Mössbauer splittings were mostly 1.6 to 3 times too large."}, "notes": ["The gradients are for atoms at rest. Vzz is the tensor's principal value of largest size. A coupling is the size of eQVzz/h, for the isotope's tabulated quadrupole moment Q (Stone, IAEA, INDC(NDS)-0833, 2021). A site's number counts its element's sites in the structure's order.", "The gradients are those of the magnetic state, whose order, uneven filling of the orbitals or slight distortion can give a site a gradient or an asymmetry that the structure's symmetry forbids. Where it makes a site's atoms differ, the largest is given. An NQR line leaves out the hyperfine field of that order, which would split it.", "The remaining notes are on the crystal's structure and ground state.", "Without a U, the gap in r²SCAN+rVV10 of a compound with moments on an open d shell can be several times too narrow.", "r²SCAN+rVV10 can choose the wrong magnetic order, or give one to a crystal that really has none."], "values": {"sites": {"Rb": {"Vzz_1e21_V_per_m2": 1.45, "asymmetry": 0.36, "isotope": "87Rb", "quadrupole_coupling_size_MHz": 4.67, "highest_NQR_line_MHz": 2.38}, "Y": {"Vzz_1e21_V_per_m2": 3.51, "asymmetry": 0.38}, "Mn": {"Vzz_1e21_V_per_m2": -3.23, "asymmetry": 0.06, "Vzz_axis": "along c", "isotope": "55Mn", "quadrupole_coupling_size_MHz": 25.8, "highest_NQR_line_MHz": 7.73}, "Se1": {"Vzz_1e21_V_per_m2": 4.42, "asymmetry": 0.04}, "Se2": {"Vzz_1e21_V_per_m2": 6.01, "asymmetry": 0.08}}}, "structure": {"cell": {"a": 4.16, "b": 15, "c": 10.982}, "sites": [["Rb", "4c", 0, 0.2579, 0.25], ["Y", "4a", 0, 0, 0], ["Mn", "4c", 0, 0.5393, 0.25], ["Se", "4c", 0, 0.9408, 0.25], ["Se", "8f", 0, 0.3746, 0.5575]], "relaxed_in": "r²SCAN+rVV10", "starting_structure": "a calculated one from the Alexandria database"}, "ground_state": {"method": "r²SCAN+rVV10", "program": "dft", "energy_above_hull_meV_per_atom": 0, "magnetic_order": "antiferromagnetic"}, "notes_on_the_results": {"notes": ["By Löwdin's projections, Mn's d orbitals hold 5.41 electrons, and dxy + dx²−y² − (dxz + dyz)/2 − dz² is −0.03, with z along the axis of Vzz. These counts move charge from anions to cations, so they compare only between sites with like neighbours, and to about 0.03 electron. A positive imbalance makes Vzz more positive, but uneven p orbitals, which aren't counted, often outweigh it."]}, "run_times": {"this_property": ["r²SCAN+rVV10 single point with electric field gradients (24 atoms, 60 k-points, spin-polarised): 36 s on 16 vCPUs (AMD EPYC).", "r²SCAN+rVV10 single point (24 atoms, 60 k-points, spin-polarised): 45 s on 16 vCPUs (AMD EPYC).", "Together these used 22 vCPU-minutes."]}}